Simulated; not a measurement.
{"formula": "CuZnP2O7", "space_group": "P-1", "property": "magnetic ground state among collinear orders", "method": {"name": "r²SCAN+U (U = 3 eV on Cu)", "program": "dft", "known_error": "It can choose the wrong order, or give one to a crystal that really has none, and on three antiferromagnets of divalent Cu in our tests, r²SCAN with a U made the strongest coupling 1.3 to 1.9 times the measured one. Its competing phases and elements may have used any of our builds. Put on one zero, their energies agreed within 0.13 meV per atom in nine of ten, but about one magnetic run in fifty ended in another state."}, "notes": ["The moments are spins alone, and a site's is that within a sphere whose radius is about 0.4 of its atom's shortest bond.", "A label such as O1 counts that element's sites, in the structure's order.", "In our tests on ten oxides and oxychlorides of divalent Cu, the gap in r²SCAN with a U missed measured ones by 0.4 eV on average, and was from 1.0 too narrow to 0.4 too wide."], "caution": "Some of these results are doubtful; see the notes after them.", "values": {"magnetic_order": "antiferromagnetic", "kind_of_order_is_decided_in_this_method": true, "net_moment_μB_per_formula_unit": 0.0, "site_moments_μB": {"Cu": [0.75, -0.75], "O1": [0.04, -0.04], "O3": [0.04, -0.04], "O6": [0.05, -0.05]}, "list_of_orders": [{"order": "the ground state's order (spins opposed in all of the Cu–Cu pairs at 3.91 Å, none at 4.86 Å, all at 5.08 Å and none at 5.23 Å)", "energy_meV_per_magnetic_atom": -6.0}, {"order": "spins opposed in none of the Cu–Cu pairs at 3.91 Å, none at 4.86 Å, all at 5.08 Å and none at 5.23 Å", "energy_meV_per_magnetic_atom": -6.0}, {"order": "spins opposed in all of the Cu–Cu pairs at 3.91 Å, none at 4.86 Å, all at 5.08 Å and all at 5.23 Å", "energy_meV_per_magnetic_atom": -6.0}, {"order": "spins opposed in none of the Cu–Cu pairs at 3.91 Å, none at 4.86 Å, all at 5.08 Å and all at 5.23 Å", "energy_meV_per_magnetic_atom": -5.9}, {"order": "parallel spins", "energy_meV_per_magnetic_atom": 0}]}, "structure": {"cell": {"a": 5.374, "b": 6.318, "c": 7.446, "alpha": 81.47, "beta": 88.33, "gamma": 71.89}, "sites": [["Cu", "2i", 0.2245, 0.3407, 0.3199], ["Zn", "2i", 0.1749, 0.8427, 0.8531], ["P", "2i", 0.2724, 0.3031, 0.8812], ["P", "2i", 0.3184, 0.8105, 0.4094], ["O", "2i", 0.1028, 0.5483, 0.8225], ["O", "2i", 0.104, 0.1493, 0.9265], ["O", "2i", 0.1447, 0.0481, 0.3334], ["O", "2i", 0.1949, 0.6314, 0.392], ["O", "2i", 0.417, 0.2277, 0.7013], ["O", "2i", 0.4128, 0.8033, 0.6036], ["O", "2i", 0.4635, 0.2854, 0.0307]], "relaxed_in": "r²SCAN+U (U = 3 eV on Cu)", "starting_structure": "a calculated one from the Alexandria database"}, "ground_state": {"method": "r²SCAN+U", "program": "dft", "energy_above_hull_meV_per_atom": 0}, "notes_on_the_results": {"notes": ["By their coarse meshes of k-points, the list's energies can be several meV off.", "Spins are opposed in all of the Cu–Cu pairs at 3.91 Å and in none at 4.86 Å. The spins form (011) layers 1.6 to 3.4 Å apart, two up and two down.", "This is the lowest state found from 17 collinear starts. The list's distances and energies, per Cu, are from rougher runs with fewer k-points, on the structure relaxed from parallel spins. With the full k-points, and relaxed only where that promised a gain, this state lies 6.0 meV per Cu below parallel spins. Relaxing this order promised next to no gain, so its structure is the one to which the parallel start relaxed. The list leaves out further states, from −3.3 up.", "The electrons with a U may settle in several states, and this is the lowest that a search found in this cell."]}}